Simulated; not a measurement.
{"formula": "Eu2TcH6", "space_group": "Fm-3m", "property": "relaxed structure and formation energy", "method": {"name": "r²SCAN", "program": "dft", "known_error": "On compounds other than oxides and halides in our tests, it missed measured formation enthalpies by 0.06 eV per atom and volumes by 1.6% on average. Its competing phases and elements may have used any of our builds. Put on one zero, their energies agreed within 0.13 meV per atom in nine of ten, but about one magnetic run in fifty ended in another state."}, "notes": ["A learned potential took the relaxation's first steps, and DFT finished it. No distortion of lower symmetry was looked for, except any that an order of spins or orbitals brings, so the crystal may be unstable against one.", "The hull is built from a list of measured and predicted phases of these elements, in the same method. Most of those were relaxed by a learned potential and then loosely by DFT, which in a few left the potential's cell as it was.", "In our tests the cohesive energies of 22 transition metals missed by 0.4 eV per atom on average, and a compound carries its elements' errors in proportion.", "The density takes Tc's mass number as 98.", "The formation energy leaves out zero-point energy, which matters with so much hydrogen.", "The formation energy is relative to distorted bcc Eu (antiferromagnetic in r²SCAN), hcp Tc and H₂ molecules.", "Our list of phases has no other structure of this formula, so none was compared.", "r²SCAN can make the volume of a compound of divalent Eu 5% too small.", "Technetium has no stable isotope, so this crystal is radioactive.", "r²SCAN can choose the wrong magnetic order in a metal."], "caution": "Some of these results are doubtful; see the notes after them.", "structure": {"cell": {"a": 7.401}, "sites": [["Eu", "8c", 0.25, 0.25, 0.25], ["Tc", "4a", 0, 0, 0], ["H", "24e", 0.2401, 0, 0]], "relaxed_in": "r²SCAN", "before_relaxation": {"source": "a calculated one, made by putting other elements into a structure from the Materials Project or the Crystallography Open Database and relaxing it with the learned potential PET-OMat", "space_group": "Fm-3m", "cell": {"a": 7.403}, "sites": [["Eu", "8c", 0.25, 0.25, 0.25], ["Tc", "4a", 0, 0, 0], ["H", "24e", 0.2407, 0, 0]]}}, "values": {"formation_energy_eV_per_atom": -0.583, "energy_above_hull_meV_per_atom": 0, "cohesive_energy_eV_per_atom": 3.32, "band_gap_eV": 0.0, "states_at_fermi_level_per_eV_per_atom": 1.0, "unenhanced_sommerfeld_coefficient_mJ_per_K2_per_mol_of_atoms": 2.36, "density_g_per_cm3": 6.68, "volume_Å3_per_atom": 11.26, "magnetic_order": "ferromagnetic", "kind_of_order_is_decided_in_this_method": true, "net_moment_μB_per_formula_unit": 13.0, "dimensions_of_bonding": 3, "is_polar": false, "nearest_neighbours_Å": {"Tc–H": 1.78, "Eu–H": 2.62}, "neighbours": {"Eu": "12 H at 2.62 Å, 4 Tc at 3.20 Å and 6 Eu at 3.70 Å [EuH₁₂ cuboctahedron]", "Tc": "6 H at 1.78 Å and 8 Eu at 3.20 Å [TcH₆ octahedron]", "H": "1 Tc at 1.78 Å and 4 Eu at 2.62 Å"}, "lowest_mixture_of_other_formulas": [{"formula": "EuH2", "space_group": "Pnma", "share_of_atoms": 0.576, "formation_energy_eV_per_atom": -0.683, "structure_is_from": "the Materials Project"}, {"formula": "EuTcH8", "space_group": "P-1", "share_of_atoms": 0.303, "formation_energy_eV_per_atom": -0.286, "structure_is_from": "our own calculations"}, {"formula": "Tc2H", "space_group": "P-3m1", "share_of_atoms": 0.121, "formation_energy_eV_per_atom": -0.092, "structure_is_from": "our own calculations"}], "energy_above_that_mixture_meV_per_atom": -92}, "notes_on_the_results": {"notes": ["The states at the Fermi level are averaged over about 0.1 eV. Its bands overlap so little that this average may be what gives it most of them, so they and the Sommerfeld coefficient are only rough.", "Through its 12 H, Eu shares faces with 6 Eu and 4 Tc, and corners with 12 Eu. Through its 6 H, Tc shares faces with 8 Eu.", "The relaxed crystal is itself among the listed phases, one built by analogy with a form of Eu₂RuH₆.", "It has no gap, as the valence and conduction bands overlap, by at least 0.08 eV. r²SCAN puts europium's filled 4f states too high, which often closes a gap, and then makes its magnetic order unreliable. In that functional the crystal's electrons nearly fill whole bands, so the real one may well be a semiconductor."]}, "run_times": {"relaxation_and_ground_state": ["r²SCAN single point, 4 runs (9 atoms, spin-polarised): from 9 s (5×5×5 k-mesh) to 16 s (1,024 k-points) on 4 vCPUs (Intel Xeon), summing to 44 s.", "r²SCAN single point, 4 runs (spin-polarised): from 11 s (18 atoms, 216 k-points, light settings) to 25 s (36 atoms, 128 k-points, light settings) on 16 vCPUs (Intel Xeon), summing to 59 s.", "r²SCAN relaxation (9 atoms, 7×7×7 k-mesh, spin-polarised, 6 steps): 19 s on 4 vCPUs (Intel Xeon).", "r²SCAN single point (9 atoms, 432 k-points, spin-polarised, light settings): 36 s on 4 vCPUs (Intel Xeon).", "r²SCAN single point, 2 runs (18 atoms, spin-polarised, light settings): 13 s (256 k-points) and 15 s (216 k-points) on 16 vCPUs (Intel Xeon).", "r²SCAN single point with band energies (9 atoms, 1,024 k-points, bands at 83 k-points, spin-polarised): 14 s on 16 vCPUs (Intel Xeon).", "r²SCAN single point with band energies (9 atoms, 1,024 k-points, bands at 6 k-points, spin-polarised): 10 s on 4 vCPUs (Intel Xeon).", "Together these used 34 vCPU-minutes."]}}